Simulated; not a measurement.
{"formula": "RhGeTe3", "space_group": "R-3", "property": "point defect", "of": {"defect": "interstitial H"}, "method": {"name": "HSE06 supercell at one k-point, with the atoms held where r²SCAN+rVV10 left them after a search in PBEsol, and corrected for its size", "program": "VASP 6.6.1, with our DFT code for the band gap and the permittivities, our DFT code for the step to the valence-band top, and pydefect 0.10.1 for the correction", "known_error": "Hydrogen's levels were 0.09 eV from measured ones on average in eight semiconductors. Any check of this hybrid's levels against measurement, here or in the notes, used r²SCAN's step from the supercell's highest filled level to the valence-band top. None was repeated with the hybrid's own step, which is used here. That step is calculated in our DFT code, and is taken to be the same in VASP."}, "notes": ["Charges from +1 to −1 were calculated, in a supercell of 50 atoms whose images lie 10.3 Å apart. There, at one mean-value k-point, away from Γ, VASP relaxed 13 defect structures with PBEsol, and then, with r²SCAN+rVV10, the best at each charge that the defect held. A relaxation stops, often at its first step in the second functional, once it is predicted to gain under 4 meV more in the first or 8 meV in the second, and that gain is counted. One that runs out of steps may have up to 50 meV left. The size correction (after Kumagai and Oba) uses a static permittivity of 12 to 21 by axis.", "This method has missed carriers that trap themselves on low-spin Co in its oxides, so it may miss one on Rh here, and a level near a band edge may in truth be deeper.", "Only its likeliest places were calculated, so a lower one may have been missed. Only the nearest neighbours are listed, so longer bonds may be left out.", "The remaining notes are on the crystal's structure and ground state.", "With spin–orbit coupling a gap in r²SCAN+rVV10 is usually too narrow, so it needn't be nearer the real one than the gap without."], "caution": "Some of these results are doubtful; see the notes after them.", "values": {"host_band_gap_eV": 0.6, "stable_charges": [1, 0, -1], "transition_levels": [{"charges": "+1/0", "above_valence_band_eV": 0.28, "below_conduction_band_eV": 0.31}, {"charges": "0/-1", "above_valence_band_eV": 0.36, "below_conduction_band_eV": 0.23}]}, "structure": {"cell": {"a": 6.815, "c": 19.986}, "sites": [["Rh", "6c", 0, 0, 0.1652], ["Ge", "6c", 0, 0, 0.4403], ["Te", "18f", 0.0042, 0.3801, 0.4192]], "relaxed_in": "r²SCAN+rVV10", "starting_structure": "a calculated one from the Alexandria database"}, "ground_state": {"method": "r²SCAN+rVV10", "program": "our DFT code", "energy_above_hull_meV_per_atom": 26, "magnetic_order": "none"}, "notes_on_the_results": {"notes": ["VASP then ran HSE06 on three of the defect's structures and on the perfect cell, with the atoms held. Those are the states that were stable in r²SCAN or might become so, and the hybrid hasn't tested any other charge. The valence-band top is the perfect cell's highest level, moved by HSE06's own step from its k-point to the true top, and the gap of 0.6 eV is HSE06's by our DFT code. These values leave out spin–orbit coupling, which narrows the ground state's gap by 0.20 eV. The step from the perfect cell's highest filled level to the valence-band top is 0.25 eV, by two HSE06 runs in our DFT code on r²SCAN+rVV10's structures: the perfect supercell at its one k-point, and the crystal's own cell on a k-mesh. Having only one k-point shifts that level, usually downwards through the exact exchange, and counting the step from it cancels that error.", "As the Fermi level rises through the gap, the defect's charge goes from +1 to 0, then −1. (+1/0) lies 0.28 eV above the valence-band top and 0.31 eV below the conduction-band bottom. (0/−1) lies 0.36 eV above the valence-band top and 0.23 eV below the conduction-band bottom.", "Counting from the valence-band top, the study from r²SCAN+rVV10's energies, in the same gap, has (+1/0) at 0.34 eV; (0/−1) at 0.43 eV.", "At a charge of +1, it has 1 Rh at 1.58 Å. At a charge of 0, with one unpaired electron and 56% of the atoms' spin on one Ge and three Te, it has 1 Ge at 1.57 Å. At a charge of −1, it has 1 Ge at 1.57 Å.", "The charge 0 is stable by only 0.04 eV, which is within this method's error, so it may not be stable at all.", "The remaining notes are on the crystal's structure and ground state.", "In r²SCAN+rVV10, a gap as narrow as this crystal's is often half the real one, or less."]}, "run_times": {"this_property": ["Our DFT code, r²SCAN single point, 2 runs (10 atoms): 9 s (50 k-points) and 17 s (196 k-points) on 4 vCPUs (AMD EPYC).", "Our DFT code, r²SCAN single point with band energies (10 atoms, 98 k-points, bands at 91 k-points): 9 s on 16 vCPUs (AMD EPYC).", "Our DFT code, r²SCAN single point with band energies, 4 runs (10 atoms, 98 k-points): from 13 s (bands at 15 k-points) to 21 s (bands at 45 k-points) on 4 vCPUs (AMD EPYC), summing to 65 s.", "Our DFT code, HSE06 single point with band energies (10 atoms, 4×4×4 k-mesh, bands at 3 k-points): 2.5 min on 16 vCPUs (Intel Xeon).", "Our DFT code, HSE06 single point (10 atoms, 4×4×4 k-mesh): 84 s on 16 vCPUs (Intel Xeon).", "Our DFT code, r²SCAN single point with band energies (10 atoms, 81 k-points, bands at 4 k-points): 15 s on 4 vCPUs (Intel Xeon).", "Our DFT code, r²SCAN DFPT Γ-point phonons, permittivity and Born charges with their ground state (10 atoms, 196 k-points, further k-points of its own for the field's response): 5.4 min on 16 vCPUs (Intel Xeon).", "pydefect, finite-size charge corrections, 15 runs: 2 to 3 s each on 4 vCPUs (AMD EPYC), summing to 33 s.", "Our DFT code, HSE06 single point of the perfect supercell for the step to the valence-band top (50 atoms, 1 k-point): 36 s on 16 vCPUs (Intel Xeon).", "Our DFT code, HSE06 single point with band edges for the step to the valence-band top (10 atoms, 100 k-points): 74 s on 16 vCPUs (Intel Xeon).", "Its runs, timed or not, include those on the perfect crystal, and the semilocal search for the defect's structures."]}}